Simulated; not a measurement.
{"property": "capture of carriers at a defect's level", "host": "bixbyite In₂O₃", "formula": "In2O3", "space_group": "Ia-3", "defect": "C on a site of O next to a vacancy of O", "symbol": "C_O–v_O", "level": "(+3/+2)", "method": "Every value is calculated by DFT, and not measured, in our plane-wave PAW DFT code. Each is under its method's name: the screened hybrid HSE06; DD-r²SCAN, which is r²SCAN with a share of 1/ε∞ = 0.232 of unscreened exact exchange; the middle-range hybrid HISS; or plain r²SCAN, whose gap is too narrow. The cell has 160 sites, on r²SCAN's lattice, with one mean-value k-point and smooth cutoffs centred on 510 eV (HSE06 and HISS) and 540 eV (DD-r²SCAN and r²SCAN). Each charge's start came from a search of many sites, shapes and spins in r²SCAN and HSE06, on an earlier build. HSE06 relaxed those starts. To find two states that a downhill path joins, one charge's structure is then given the other charge and relaxed. Each method relaxed both states at those spins, and followed each along the line through the minima, with closed shells kept unpolarised. Lower electronic states were searched for at both minima's structures, and not at the other points. The points take a looser SCF tolerance than the default, which moved a test's energy by under 0.2 meV. Where the carrier leaves its orbital on the defect, the difference of the two curves is extended as a straight line. Levels have Kumagai and Oba's correction (Phys. Rev. B 89, 195205), and count from that method's own band edges. The ions beyond the cell are added, as a second vibration that a point charge displaces, to the relaxation energies, Huang–Rhys factors, light, barriers and cross-sections. Cross-sections follow Alkauskas, Yan and Van de Walle (Phys. Rev. B 90, 075202), on each method's anharmonic curves. All take HSE06's electron–phonon coupling with the bands within 26 meV of the edge, uncorrected for the cell's charge, and a point charge's Sommerfeld factor at HSE06's harmonic mean mass. That analysis is by our own code. There is no spin–orbit coupling, dispersion term, vibrational entropy or narrowing of the gap by vibrations.", "lab_check": {"result": "This kind missed most of the marks that were set before it was compared with measurements. Only its levels passed. The figures are HSE06's, mostly for Si, Ge and GaN, and no gate oxide or silicon nitride was checked.", "levels": "Passed in HSE06 and DD-r²SCAN, and missed in the other two. 55 of 57 were found, and missed by 0.13 eV on average (10% of the gap), and by up to 0.67. DD-r²SCAN's missed by 0.13, HISS's by 0.18 and r²SCAN's by 0.28. Differences within a host missed by 0.14 eV, which is 90% of their mean size, though those over 0.2 eV had the right sign in 93% of pairs. The only three in oxides (Ga₂O₃ and ZnO) were all about 0.4 eV too shallow (34 to 71% of their depth). HSE06's gaps of GaN and AlN are 8% too narrow, and the other hybrids' 5 to 16% too wide. Oxides' gaps may be further off.", "relaxation_energies": "Missed. 20 were too large by 0.17 eV on average (53% of the measured mean), as an offset and not a factor, and the other hybrids' were larger still. In GaN about 0.07 eV of that comes from how the measured ones are defined. Changes within a host were good to 28%, and those over 0.1 eV had the right sign in 96% of pairs. Ten phonon energies were 37% too low, largely as they leave out the ions beyond the cell.", "light": "Missed. All 16 energies were too low, by 0.45 eV on average (17%; DD-r²SCAN's missed by 12% and HISS's by 11%) and by up to 1.3 in ZnO, though changes over 0.2 eV within a host all had the right sign. Ten widths in GaN were within 11% on average, but their order was unreliable.", "cross_sections": "Missed badly. 30 of 44 got a value. The 16 that release under three times their relaxation energy were off by a median factor of 10, and by up to 10⁵. The other 14 were off by a median factor of about 6,000, and by up to 10¹⁰ or more, nearly all too low, as were all 7 at attractive centres.", "barriers": "Missed. The cross-sections' own had a value for only 11, which missed by 0.02 eV on average, or as much as their size. Of the 16 classical barriers on the curves, 8 were under 0.1 eV, and the rest were 0.12 to 2.3 eV. So a high barrier or a small cross-section here doesn't show that the real capture is slow."}, "known_error": "A random sample, of 69 levels of 25 defects, was repeated in HSE06 in a cell about twice as large, at one k-point. In gaps over 2 eV the levels moved by 0.3% of the gap on average, the relaxation energies by 1.5% of their mean and the barriers by 5% of theirs. In narrower gaps those were 1.3%, 7% and 27%, the last mostly in a few cases. Cross-sections typically moved under twofold, but at worst by over 10⁵ (in Ge). By the later, fuller set of those repeats, about one in nine distances between the minima, and one in seven Huang–Rhys factors, moved by 10% or more. Searching 26 crossings in all coordinates changed their barriers by about 20% of their mean, and lowered 5 by over 0.1 eV. In a small cell, VASP's HSE06 repeated 172 sums of the two relaxation energies to 0.3% of their mean in the wider gaps, and to 0.5% in the narrower. In one more it ended in another electronic state, and was 55% higher. A barrier that rests on an extended curve is rough. Searching 61 defects again, with three times the random moves, found a lower state at 7 of their 183 stable charges (4%).", "definitions": "Q is the mass-weighted distance along the straight line from the higher charge's minimum (x = 0) to the lower's (x = 1). A charge's relaxation energy is its energy at the other's structure above its own minimum. Its phonon energy is from the cell's curvature along Q about that minimum, and its Huang–Rhys factor counts the phonons in its relaxation. A barrier on the curves is the least classical energy at which the two states meet, with the carrier at its band's edge. Tunnelling or a crossing off the line can make a real activation energy far lower, and a repulsive centre's field adds to it. Marcus's is (released − λ)²/4λ, for the mean relaxation energy λ, where the two are within twofold. A capture is inverted if it releases more than the final charge's relaxation energy. Light's energies are vertical ones, between the level and that band's edge. They're given where they lie in the gap and both charges keep the carrier on the defect, and don't show that it glows. A width is at half height, for a Gaussian. It takes one vibration along the line for all those in the cell, and so is narrower than they would give wherever soft and stiff ones both take part. A cross-section is for direct capture by many phonons alone, into one final structure, and is the coefficient over √(3kT/m), with the density-of-states mass. It leaves out capture through excited or hydrogen-like states, other vibrations, Auger capture and light, so a real one can be far larger. The carrier is taken to be in its band, though many oxides trap holes by themselves. A host's atom between the sites, with an empty site beside it, has sometimes just swung aside by about 1 Å, with its bonds whole. A small v is a vacancy.", "notes_with_values_in_HSE06_unless_they_name_another_method": ["In this host HSE06 traps a hole with no defect, about 0.12 eV from its band's edge. So a defect binds one only by as much as its level is deeper than that.", "Some of these results are doubtful; see the notes after them."], "band_gap_eV": {"HSE06": 2.6, "DD-r²SCAN": 3.52, "HISS": 3.55, "r²SCAN": 1.67}, "level_above_valence_band_eV": {"HSE06": 2.12, "DD-r²SCAN": 2.75, "HISS": 2.81, "r²SCAN": 1.38}, "distance_between_the_minima_u½Å": {"HSE06": 4.88, "DD-r²SCAN": 5.03, "HISS": 5.23, "r²SCAN": 4.57}, "longest_move_of_an_atom_Å": {"HSE06": 0.48, "DD-r²SCAN": 0.51, "HISS": 0.51, "r²SCAN": 0.46}, "part_of_each_relaxation_energy_from_ions_beyond_the_cell_eV": 0.22, "states": [{"charge": 3, "net_spin_μB": 1, "structure_in_HSE06": "One O lies between the sites, with 1 C at 1.38 Å, 3 In at 2.21 to 2.61 Å and 2 O at 2.68 to 2.69 Å. One C lies between the sites, with 1 O at 1.38 Å and 2 In at 2.13 to 2.29 Å. A 4-fold site of O is empty, 2.15 Å from the O and 1.15 Å from the C. A 4-fold site of O is empty, 2.16 Å from the O and 1.93 Å from the C. A 4-fold site of O is empty, 1.40 Å from the O and 2.73 Å from the C. Those two atoms are 1.38 Å apart.", "relaxation_energy_eV": {"HSE06": 1.16, "DD-r²SCAN": 1.27, "HISS": 1.37, "r²SCAN": 1.01}, "phonon_energy_meV": {"HSE06": 17, "DD-r²SCAN": 17, "HISS": 18, "r²SCAN": 17}, "Huang_Rhys_factor": {"HSE06": 59.0, "DD-r²SCAN": 64.0, "HISS": 69.0, "r²SCAN": 51.0}}, {"charge": 2, "net_spin_μB": 0, "structure_in_HSE06": "One O lies between the sites, with 1 C at 1.49 Å, 3 In at 2.14 to 2.63 Å and 2 O at 2.68 to 2.69 Å. One C lies between the sites, with 1 O at 1.49 Å and 3 In at 2.13 to 2.38 Å. A 4-fold site of O is empty, 2.20 Å from the O and 1.60 Å from the C. A 4-fold site of O is empty, 2.16 Å from the O and 1.55 Å from the C. A 4-fold site of O is empty, 1.37 Å from the O and 2.81 Å from the C. Those two atoms are 1.49 Å apart.", "relaxation_is_a_rough_one_from_an_extended_curve_in": "HSE06 and DD-r²SCAN", "relaxation_energy_eV": {"HSE06": 0.99, "DD-r²SCAN": 1.1, "HISS": 1.19, "r²SCAN": 0.66}, "phonon_energy_meV": {"HSE06": 28, "DD-r²SCAN": 28, "HISS": 29, "r²SCAN": 26}, "Huang_Rhys_factor": {"HSE06": 31.0, "DD-r²SCAN": 34.0, "HISS": 37.0, "r²SCAN": 20.0}}], "electron_capture": {"reaction": "C_O–v_O(+3) + e⁻ → C_O–v_O(+2)", "centre": "attractive", "energy_released_eV": {"HSE06": 0.48, "DD-r²SCAN": 0.77, "HISS": 0.74, "r²SCAN": 0.29}, "barrier_rests_on_an_extended_curve_in": "DD-r²SCAN and r²SCAN", "barrier_on_the_curves_eV": {"DD-r²SCAN": 0.04, "HISS": 0.08}, "Marcus's_barrier_eV": {"HSE06": 0.08, "DD-r²SCAN": 0.04, "HISS": 0.06, "r²SCAN": 0.09}, "absorbed_light_that_frees_the_carrier_eV": {"HSE06": 1.64, "DD-r²SCAN": 2.05, "HISS": 2.11, "r²SCAN": 1.3}, "doubts_on_the_cross_section": "An attractive centre often captures much faster through its hydrogen-like states.", "direct_multiphonon_cross_section_at_300_K_cm²": {"HSE06": 2e-15, "DD-r²SCAN": 2.7e-14, "HISS": 4.9e-15, "r²SCAN": 9.2e-17}, "its_range_among_the_hybrids_in_decades": 1.1, "in_HSE06": {"coupling_eV_per_u½Å": 0.012, "coupling_taken_at": "C_O–v_O(+2)", "Sommerfeld_factor_at_300_K": 22.0, "coefficient_at_300_K_cm³_per_s": 5e-08, "cross_section_cm²": {"150 K": 4.9e-16, "450 K": 3.2e-15}, "its_activation_energy_near_300_K_eV": 0.04}}, "hole_capture": {"reaction": "C_O–v_O(+2) + h⁺ → C_O–v_O(+3)", "centre": "repulsive", "energy_released_eV": {"HSE06": 2.12, "DD-r²SCAN": 2.75, "HISS": 2.81, "r²SCAN": 1.38}, "barrier_rests_on_an_extended_curve_in": "HSE06, DD-r²SCAN, HISS and r²SCAN", "barrier_on_the_curves_eV": {"r²SCAN": 0.06}, "Marcus's_barrier_eV": {"HSE06": 0.26, "DD-r²SCAN": 0.51, "HISS": 0.45, "r²SCAN": 0.09}, "emitted_light_eV": {"HSE06": 0.97, "DD-r²SCAN": 1.47, "HISS": 1.44, "r²SCAN": 0.37}, "its_width_at_0_K_eV": {"HSE06": 0.4, "DD-r²SCAN": 0.42, "HISS": 0.44}, "doubts_on_the_cross_section": "The coupling along the line is very weak, as it is where symmetry forbids it, so other vibrations, or a band just past the edge, may carry the capture. In r²SCAN the curves cross close to the minimum at which the coupling was taken, where a coupling that is linear in the move vanishes, so the cross-section may be off tenfold or more, mostly by being too small. A point charge overstates the repulsion of so heavy or weakly screened a carrier.", "direct_multiphonon_cross_section_at_300_K_cm²": {"HSE06": "under 1e-24", "DD-r²SCAN": "under 1e-24", "HISS": "under 1e-24", "r²SCAN": "under 1e-24"}, "in_HSE06": {"coupling_eV_per_u½Å": 0.0031, "coupling_taken_at": "C_O–v_O(+2)", "Sommerfeld_factor_at_300_K": 2.3e-10}}, "agreement_between_methods": {"the_level_lies": {"in the gap's upper half": "HSE06, DD-r²SCAN, HISS and r²SCAN"}, "the_lower_barrier_on_the_curves_is": {"the electron's": "HSE06, DD-r²SCAN and HISS", "the hole's": "r²SCAN"}, "the_electron's_capture_is": {"not inverted": "HSE06, DD-r²SCAN, HISS and r²SCAN"}, "the_hole's_capture_is": {"inverted": "HSE06, DD-r²SCAN, HISS and r²SCAN"}, "range_of_λ_among_the_hybrids_as_percent_of_its_mean": 18}, "atoms_in_HSE06": {"orbital_that_takes_the_carrier": "By Löwdin's projections at x = 0.5 and one k-point, which can make like atoms differ, it has 43% on C1 (mostly p), 12% on O1 (mostly p), 9% on In8 (mostly p) and 6% on In1 (mostly p), and 5% on the half of the atoms that is furthest from the defect.", "bonds_and_near_distances_that_change_most_Å_from_+3_to_+2": ["In8–C1 3.153 → 2.379", "In8–In1 4.137 → 3.806", "In3–In8 3.601 → 3.412", "In8–O7 2.119 → 2.291", "In8–In7 3.689 → 3.518", "O1–C1 1.384 → 1.487", "O5–In8 2.223 → 2.322", "O3–In8 2.158 → 2.237", "In10–O6 2.131 → 2.055"], "shortest_distances_between_a_vacancy's_neighbours_Å": ["In–In 3.45 → 3.46 (3.36 in the perfect crystal)", "In–In 3.48 → 3.46 (3.37 in the perfect crystal)", "In–In 3.46 → 3.51 (3.36 in the perfect crystal)", "In–In 3.50 → 3.47 (3.37 in the perfect crystal)", "In–In 3.50 → 3.50 (3.36 in the perfect crystal)", "In–In 3.60 → 3.41 (3.36 in the perfect crystal)"], "columns": "atom | place at x = 0, in Å from the defect's middle | move to x = 1, in Å | moments at x = 0 and 1, in μB | Bader charges likewise", "nearest_atoms": ["C1 | -0.26 0.65 -0.38 | -0.44 -0.19 0.07 | 0.53 0.00 | -0.28 -0.62", "O1 | 0.27 -0.34 0.43 | -0.01 -0.04 0.02 | 0.18 0.00 | -1.25 -1.21", "In1 | -0.51 0.28 -2.47 | 0.03 0.01 0.04 | 0.06 0.00 | 1.67 1.61", "In2 | -0.55 2.73 0.53 | -0.10 -0.09 -0.02 | 0.03 0.00 | 1.81 1.75", "In3 | -0.53 -2.39 0.62 | 0.02 0.02 0.01 | 0.01 0.00 | 1.94 1.94", "In4 | 2.23 0.69 0.67 | -0.07 -0.05 -0.02 | 0.03 0.00 | 1.92 1.93", "In5 | 1.76 2.92 -2.03 | -0.02 0.01 0.00 | 0.02 0.00 | 1.92 1.91", "In6 | -0.58 0.34 2.81 | -0.02 0.00 0.03 | 0.01 0.00 | 1.96 1.96", "In7 | -2.77 -2.34 -2.08 | 0.02 0.03 0.00 | 0.00 0.00 | 1.92 1.92", "In8 | -3.17 0.06 0.69 | 0.27 0.01 -0.18 | 0.04 0.00 | 1.92 1.79", "In9 | 1.85 -2.43 3.30 | -0.01 0.00 0.00 | 0.00 0.00 | 1.92 1.92", "O2 | 0.55 -0.89 4.06 | 0.02 0.01 0.03 | 0.00 0.00 | -1.30 -1.30", "O3 | -4.02 -1.21 -0.83 | -0.06 -0.02 -0.05 | 0.01 0.00 | -1.30 -1.30", "O4 | 0.95 1.69 2.05 | -0.05 0.02 -0.04 | -0.01 0.00 | -1.29 -1.29", "O5 | -1.81 -1.27 1.86 | 0.07 -0.05 0.12 | 0.01 0.00 | -1.28 -1.29", "O6 | -2.04 1.49 1.70 | -0.05 0.03 0.14 | 0.03 0.00 | -1.29 -1.31", "O7 | -4.63 -0.84 1.94 | 0.11 0.04 -0.06 | 0.00 0.00 | -1.30 -1.30", "In10 | -2.72 2.88 3.16 | -0.02 0.03 0.04 | 0.00 0.00 | 1.98 1.97"]}, "curves_in_HSE06": {"columns": "x | Q in u½Å | the cell's energy in eV above its own minimum, of C_O–v_O(+3) | of C_O–v_O(+2). Brackets mark a point that the curve leaves out, as one charge's electrons are changing their state there or before it, and a dash one that wasn't obtained.", "points": ["-1.51 | -7.36 | 2.622 | (3.490)", "-1.17 | -5.73 | 1.439 | (2.311)", "-0.84 | -4.08 | 0.655 | (1.493)", "-0.42 | -2.05 | 0.145 | (0.940)", "0.00 | 0.00 | 0.000 | (0.685)", "0.25 | 1.22 | 0.049 | 0.538", "0.50 | 2.44 | 0.205 | 0.328", "0.75 | 3.66 | 0.493 | 0.106", "1.00 | 4.88 | 0.934 | 0.000", "1.31 | 6.38 | (1.609) | 0.267", "1.44 | 7.05 | – | 0.637", "1.61 | 7.88 | – | 1.461", "1.76 | 8.62 | – | 2.677"]}, "host_crystal": {"primitive_cell_Å": ["5.0785 5.0785 5.0785", "5.0785 -5.0785 -5.0785", "-5.0785 5.0785 -5.0785"], "supercell_matrix": [[-1, 1, 0], [-1, -1, -2], [-1, -2, -1]], "nearest_image_Å": 14.4, "means_over_directions_in_r²SCAN": {"optical_permittivity": 4.31, "static_permittivity": 10.5, "mean_longitudinal_optical_phonon_meV": 70}, "masses_of_one_band_and_valley_in_HSE06": {"electron": {"density_of_states": 0.22, "harmonic_mean": 0.22}, "hole": {"density_of_states": 5.0, "harmonic_mean": 4.4}}}, "notes_on_the_results": {"notes_with_values_in_HSE06_unless_they_name_another_method": ["In C_O–v_O(+3), C has left its site.", "C_O–v_O(+3) is never the lowest charge (a negative U), by at least 0.33 eV: +4 and 0 are equal at 2.16 eV from the valence band's edge.", "This C_O–v_O(+2) lies 0.20 eV above the lowest that was found at that charge, and so is metastable. The level between the two charges' lowest states is at 1.92 eV from the valence band's edge.", "In C_O–v_O(+2), C has left its site.", "C_O–v_O(+2) is never the lowest charge (a negative U), by at least 0.09 eV: +4 and 0 are equal at 2.16 eV from the valence band's edge.", "At the other charge's structure C_O–v_O(+2) has a lower electronic state than the one whose values are given: by 0.52 eV in HISS (net spin 2 μB) and 0.31 eV in r²SCAN (net spin 0.1 μB).", "In the search for starts this pair at +3 lay above its separated parts at every Fermi level, so there it isn't bound, and would last only while they can't move.", "In r²SCAN the relaxation energy of C_O–v_O(+2) is from a calculated point that the curves leave out, where the carrier has partly spread. The extended curve passes above it, at 1.20 eV, since the spreading lowers that point and the extension can overshoot, so the electron's barrier is rough.", "In r²SCAN the carrier changes its orbital on the defect between the minima. The curves keep to one orbital, so barriers beyond that change are less sure."]}, "run_times": ["HSE06 relaxation and search for lower electronic states in our DFT code, 4 runs (159 atoms): 24 to 29 s each on one H100.", "HSE06 in our DFT code: both charges' relaxations, the points of both curves, and the searches for lower electronic states (159 atoms): 201 s on one H100.", "HSE06 relaxation of the perfect supercell, and band edges in the primitive cell, in our DFT code (160 atoms): 18 s on one H200.", "HSE06 electron–phonon couplings with the band edges in our DFT code (159 atoms): 110 s on one H100.", "DD-r²SCAN in our DFT code: both charges' relaxations, the points of both curves, and the searches for lower electronic states (159 atoms): 296 s on one H100.", "DD-r²SCAN relaxation of the perfect supercell, and band edges in the primitive cell, in our DFT code (160 atoms): 17 s on one H100.", "HISS in our DFT code: both charges' relaxations, the points of both curves, and the searches for lower electronic states (159 atoms): 340 s on one H100.", "HISS relaxation of the perfect supercell, and band edges in the primitive cell, in our DFT code (160 atoms): 38 s on one H200.", "r²SCAN in our DFT code: both charges' relaxations, the points of both curves, and the searches for lower electronic states (159 atoms): 1,088 s on 32 vCPUs (AMD EPYC 9755).", "r²SCAN relaxation of the perfect supercell, and band edges in the primitive cell, in our DFT code (160 atoms): 28 s on 32 vCPUs (AMD EPYC)."]}